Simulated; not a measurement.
{"formula": "CoSn4Bi", "space_group": "C2/c", "property": "relaxed structure and formation energy", "method": {"name": "r²SCAN", "program": "dft", "known_error": "On magnetic metals in our tests, it missed measured formation enthalpies by 0.08 eV per atom and volumes by 2% on average. Its competing phases and elements may have used any of our builds. Put on one zero, their energies agreed within 0.13 meV per atom in nine of ten, but about one magnetic run in fifty ended in another state."}, "notes": ["The values with spin–orbit coupling rest on a further run, with no atom moved and the spins started along c. All the others leave it out.", "The hull is built from a list of measured and predicted phases of these elements, in the same method. Most of those were relaxed by a learned potential and then loosely by DFT, which in a few left the potential's cell as it was.", "In our tests the cohesive energies of 22 transition metals missed by 0.4 eV per atom on average, and a compound carries its elements' errors in proportion.", "Without spin–orbit coupling, which lowers free atoms of Tl, Pb, Bi and Po, the cohesive energy is too high.", "The states at the Fermi level are averaged over about 0.1 eV.", "A label such as Sn1 counts that element's sites, in the structure's order.", "Our list of phases has no other structure of this formula, so none was compared.", "r²SCAN puts the magnetic metals Cr, Fe and Co too low in energy beside many of their compounds, so one that has been made can seem unstable, most of all where that element is among its competing phases. In our tests, the formation energies of CoSb, Co₂P, Zr₂Co, HfCo₂, FeGe, FeSi and Cr₃Si lay about 0.1 to 0.2 eV per atom above measured ones, but those of Pt's alloys with Cr or Fe (CrPt₃, FePt, FePt₃ and Fe₃Pt) lay about as far below. r²SCAN puts grey tin, the reference for Sn, about 0.1 eV per atom too far below white tin, the metal (against the real difference in Mehl et al., arXiv:2010.07168). So a metal's formation energy can be about 0.1 eV too high for each Sn atom, as our fit to measured intermetallics also finds, with a wide scatter. That changes its energy above the hull only where elemental Sn is a competing phase.", "r²SCAN can give a metal moments that are too large, or that the real one lacks, and can choose the wrong order."], "caution": "Some of these results are doubtful; see the notes after them.", "structure": {"cell": {"a": 9.156, "b": 13.796, "c": 5.522, "beta": 115.75}, "sites": [["Co", "4e", 0, 0.0097, 0.25], ["Sn", "8f", 0.1102, 0.1555, 0.592], ["Sn", "8f", 0.2432, 0.439, 0.8271], ["Bi", "4e", 0, 0.3578, 0.25]], "relaxed_in": "r²SCAN", "before_relaxation": {"source": "a calculated one from the Alexandria database", "space_group": "C2/c", "cell": {"a": 9.082, "b": 13.566, "c": 5.504, "beta": 112.73}, "sites": [["Co", "4e", 0, 0.0089, 0.25], ["Sn", "8f", 0.1095, 0.1592, 0.5823], ["Sn", "8f", 0.2401, 0.4345, 0.8415], ["Bi", "4e", 0, 0.3637, 0.25]]}}, "values": {"formation_energy_eV_per_atom": 0.197, "energy_above_hull_meV_per_atom": 197, "cohesive_energy_eV_per_atom": 3.15, "band_gap_eV": 0.0, "states_at_fermi_level_per_eV_per_atom": 0.55, "unenhanced_sommerfeld_coefficient_mJ_per_K2_per_mol_of_atoms": 1.3, "density_g_per_cm3": 7.85, "volume_Å3_per_atom": 26.18, "magnetic_order": "ferromagnetic", "kind_of_order_is_decided_in_this_method": false, "net_moment_μB_per_formula_unit": 0.64, "formation_energy_with_spin_orbit_eV_per_atom": 0.201, "band_gap_with_spin_orbit_eV": 0.0, "states_at_fermi_level_with_spin_orbit_per_eV_per_atom": 0.58, "dimensions_of_bonding": 3, "is_polar": false, "nearest_neighbours_Å": {"Co–Sn": 2.64, "Sn–Bi": 3.19}, "neighbours": {"Co": "8 Sn at 2.64 to 2.78 Å and 2 Co at 2.77 Å", "Sn1": "2 Co at 2.64 and 2.78 Å (61° apart), 6 Sn at 3.17 to 3.42 Å and 2 Bi at 3.27 and 3.29 Å", "Sn2": "2 Co at 2.66 and 2.68 Å (63° apart), 6 Sn at 3.17 to 3.40 Å and 2 Bi at 3.19 and 3.49 Å", "Bi": "8 Sn at 3.19 to 3.49 Å"}, "lowest_mixture_of_other_formulas": [{"formula": "Sn", "share_of_atoms": 0.667}, {"formula": "Bi", "share_of_atoms": 0.167}, {"formula": "Co", "share_of_atoms": 0.167}], "energy_above_that_mixture_meV_per_atom": 197}, "notes_on_the_results": {"notes": ["DFT reaches this structure both by itself and after a learned potential has taken the relaxation's first steps. No distortion of lower symmetry was looked for, except any that an order of spins or orbitals brings, so the crystal may be unstable against one.", "Another state ties with parallel spins, which are shown by convention.", "The formation energy is relative to ferromagnetic fcc Co (lower in r²SCAN than its usual form), grey Sn and rhombohedral Bi.", "The magnetic order is undecided, since the lowest states are too close to rank with confidence."]}, "run_times": {"relaxation_and_ground_state": ["The learned potential PET-OMat, first guess at the structure, which DFT may not use (12 atoms): 13 s on 4 vCPUs (AMD EPYC).", "r²SCAN single point, 3 runs (12 atoms): from 29 s (147 k-points, light settings) to 35 s (36 k-points, spin-polarised) on 4 vCPUs (Intel Xeon), summing to 97 s.", "r²SCAN single point, 16 runs (spin-polarised): from 12 s (12 atoms, 192 k-points, light settings) to 2.8 min (24 atoms, 162 k-points) on 16 vCPUs, summing to 10 min.", "r²SCAN relaxation, 4 runs (12 atoms, spin-polarised): from 36 s (135 k-points, 7 steps) to 50 s (147 k-points, 11 steps) on 16 vCPUs, summing to 2.9 min.", "r²SCAN single point (12 atoms, 147 k-points, spin-polarised, light settings): 57 s on 16 vCPUs (Intel Xeon).", "r²SCAN single point with band energies (12 atoms, 324 k-points, bands at 213 k-points, spin-polarised): 2.0 min on 16 vCPUs (Intel Xeon).", "r²SCAN single point with density of states (12 atoms, 90 k-points, 720-point k-mesh for the density of states, spin-polarised): 31 s on 16 vCPUs (AMD EPYC).", "r²SCAN+SOC single point with density of states (12 atoms, 90 k-points, 720-point k-mesh for the density of states): 1.8 min on 16 vCPUs (AMD EPYC).", "Together these used 5.0 vCPU-hours."]}}